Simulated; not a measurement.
{"formula": "FeNi2", "space_group": "C2/m", "property": "magnetic moments under pressure", "method": {"name": "r²SCAN, from cells of slightly less and more volume with the shape and atoms relaxed, at 0 K", "program": "dft", "known_error": "In our tests of r²SCAN on three strongly magnetic metals, the net moment's fall with pressure was within 12% of the measured one in two of them, but three times too small in YFe₂, and in 29 crystals whose d ln m/d ln V was 1 or more, another meta-GGA found no magnetic order in half, and typically differed by a factor of two in the rest."}, "notes": ["The remaining notes are on the crystal's structure and ground state.", "r²SCAN puts the magnetic metals Cr, Fe and Co too low in energy beside many of their compounds, so one that has been made can seem unstable, most of all where that element is among its competing phases.", "r²SCAN can give a metal moments that are too large, or that the real one lacks, and can choose the wrong order."], "structure": {"cell": {"a": 7.839, "b": 3.545, "c": 4.971, "beta": 106.89}, "sites": [["Fe", "4i", 0.3406, 0, 0.1814], ["Ni", "2a", 0, 0, 0], ["Ni", "2c", 0, 0, 0.5], ["Ni", "4i", 0.3319, 0, 0.6742]], "relaxed_in": "r²SCAN", "starting_structure": "a calculated one from the Alexandria database"}, "values": {"log_moment_slope_with_log_volume": 0.51, "hydrostatic_bulk_modulus_GPa": 200}, "ground_state": {"method": "r²SCAN", "program": "dft", "energy_above_hull_meV_per_atom": 23, "magnetic_order": "ferromagnetic"}, "notes_on_the_results": {"notes": ["With 2% less and more volume (steps of 0.02 in ln V), and the shape and atoms relaxed, in the same magnetic order, the pressure changes by +4.17 and −3.82 GPa, which is a bulk modulus of 200 GPa. Each 1% of volume changes a by 0.25%, b by 0.41% and c by 0.28%, and the angles too.", "The integral of the spin density's size, which is 1.72 μB per atom, changes by −1.06% when squeezed and by +1.00% when stretched, so d ln m/d ln V is 0.51. The net moment changes by −0.040 and +0.037 μB per formula unit.", "The remaining notes are on the crystal's structure and ground state.", "Another structure of this formula, one from Alexandria in space group I4_1/amd, lies 8 meV per atom below the crystal."]}, "run_times": {"this_property": ["r²SCAN relaxation in a fixed cell, 9 runs (6 atoms, 1,470 k-points, spin-polarised): from 34 s (1 step) to 82 s (3 steps) on 16 vCPUs (Intel Xeon), summing to 7.7 min."]}}